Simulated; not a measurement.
{"formula": "SiO2", "space_group": "Pm-3m", "property": "electric field gradients and quadrupole couplings", "method": {"name": "r²SCAN", "program": "dft", "known_error": "In our tests on 74 crystals, 83 quadrupole couplings of various elements lay typically 10% from the measured ones, and within 25% four times in five, though small ones can be far off."}, "notes": ["The gradients are for atoms at rest. Vzz is the tensor's principal value of largest size. A coupling is the size of eQVzz/h, for the isotope's tabulated quadrupole moment Q (Stone, IAEA, INDC(NDS)-0833, 2021). A site's number counts its element's sites in the structure's order.", "The remaining notes are on the crystal's structure and ground state.", "A real form can lie above another if it is made at high pressure or temperature. DFT can also misrank two forms, as r²SCAN puts rutile above anatase, and hcp Co above bcc.", "The gap in r²SCAN is typically 20 to 30% too narrow, by our tests."], "caution": "The crystal's structure or ground state is in some doubt; see the notes after the results.", "structure": {"cell": {"a": 11.909}, "sites": [["Si", "24k", 0, 0.1833, 0.3689], ["O", "12h", 0.2166, 0.5, 0], ["O", "12i", 0, 0.2965, 0.2965], ["O", "24m", 0.1109, 0.1109, 0.3396]], "relaxed_in": "r²SCAN", "starting_structure": "a measured one from the Crystallography Open Database"}, "values": {"sites": {"Si": {"Vzz_1e21_V_per_m2": -0.74, "asymmetry": 0.18}, "O1": {"Vzz_1e21_V_per_m2": 9.42, "asymmetry": 0.19, "Vzz_axis": "along ⟨100⟩", "isotope": "17O", "quadrupole_coupling_size_MHz": 5.83, "highest_NQR_line_MHz": 1.74}, "O2": {"Vzz_1e21_V_per_m2": 9.81, "asymmetry": 0.11, "Vzz_axis": "along ⟨110⟩", "isotope": "17O", "quadrupole_coupling_size_MHz": 6.07, "highest_NQR_line_MHz": 1.82}, "O3": {"Vzz_1e21_V_per_m2": 9.12, "asymmetry": 0.25, "Vzz_axis": "along ⟨110⟩", "isotope": "17O", "quadrupole_coupling_size_MHz": 5.65, "highest_NQR_line_MHz": 1.67}}}, "ground_state": {"method": "r²SCAN", "program": "dft", "energy_above_hull_meV_per_atom": 25, "magnetic_order": "none"}, "notes_on_the_results": {"notes": ["By Löwdin's projections, O1's p orbital along the axis of Vzz holds 1.59 electrons, and the two across it 1.82 each on average; O2's p orbital along the axis of Vzz holds 1.59 electrons, and the two across it 1.82 each on average; O3's p orbital along the axis of Vzz holds 1.59 electrons, and the two across it 1.81 each on average. These counts move charge from anions to cations, so they compare only between sites with like neighbours, and to about 0.03 electron. In our tests such counts followed large changes of a gradient, but not always those of about 10%.", "The remaining notes are on the crystal's structure and ground state.", "The crystal lies 25 meV per atom above another structure of this formula, a measured one (COD 9005017) in space group P3_221."]}, "run_times": {"this_property": ["r²SCAN single point with electric field gradients (72 atoms, 32 k-points): 16 s on 16 vCPUs (AMD EPYC).", "r²SCAN single point (72 atoms, 32 k-points): 35 s on 16 vCPUs (Intel Xeon).", "Together these used 14 vCPU-minutes."]}}